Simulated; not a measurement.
{"formula": "In5GaBi2", "space_group": "Pbam", "property": "Bader charges", "method": {"name": "r²SCAN+rVV10, with Bader's analysis of the density", "program": "our DFT code", "known_error": "In our tests on over 100 crystals, our DFT code's and VASP's mean charges of an element differed by 0.01 e in the median, and by about 0.3 e at most, in perchlorates, where our DFT code's match a calculation with all the electrons."}, "notes": ["A Bader charge is not an oxidation state: in a salt it's usually smaller, and in an alloy it also counts how the atoms share the space.", "Our own script averages the atoms' charges, and gives any maximum of the density on a bond between two like atoms of a non-metal or metalloid to those atoms.", "Electrons between the atoms, as in an electride, count as an atom's unless the density has a maximum there.", "The values leave out spin–orbit coupling."], "values": {"mean_charges_e": {"In": 0.08, "Ga": -0.06, "Bi": -0.17}, "mean_basin_volumes_Å3": {"In": 26.3, "Ga": 20.5, "Bi": 30.6}}, "structure": {"cell": {"a": 8.739, "b": 14.333, "c": 3.401}, "sites": [["In", "2a", 0, 0, 0], ["In", "4g", 0.019, 0.2261, 0], ["In", "4h", 0.2039, 0.6252, 0.5], ["Ga", "2c", 0, 0.5, 0], ["Bi", "4h", 0.2263, 0.3832, 0.5]], "relaxed_in": "r²SCAN+rVV10", "starting_structure": "a calculated one from the Alexandria database"}, "ground_state": {"method": "r²SCAN+rVV10", "program": "our DFT code", "energy_above_hull_meV_per_atom": 89, "magnetic_order": "none"}, "run_times": {"this_property": ["Our DFT code, r²SCAN+rVV10 single point with Bader charges (16 atoms, 210 k-points): 15 s on 16 vCPUs (AMD EPYC)."]}}